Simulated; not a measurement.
{"formula": "Ba2Au3InSn4", "space_group": "P-4m2", "property": "plasma frequency and Fermi velocity", "method": {"name": "r²SCAN", "program": "The DFT code and BoltzTraP2 26.3.1", "known_error": "In our tests on 28 metals, its plasma frequencies missed the measured ones by 13% in the median and were mostly too high, most of all in the magnets Fe and FeSn, at 1.7 and 2.6 times the measured."}, "notes": ["BoltzTraP2 interpolated the bands from 1260 irreducible k-points. The sums over the Fermi surface are at 300 K, without spin–orbit coupling. The plasma frequency is Drude's, unscreened. All electrons are taken to have one mean free path λ, which isn't calculated. Correlations that make electrons heavier are left out."], "values": {"plasma_frequency_eV": 3.94, "rms_fermi_velocity_1e5_m_per_s": 6.7, "resistivity_times_mean_free_path_1e-16_ohm_m2": 23.0, "lowest_plasma_frequency_eV": 2.52, "highest_plasma_frequency_eV": 4.49, "resistivity_times_mean_free_path_along_best_axis_1e-16_ohm_m2": 18.2, "resistivity_times_mean_free_path_along_worst_axis_1e-16_ohm_m2": 49.4}, "structure": {"cell": {"a": 4.816, "c": 11.661}, "sites": [["Ba", "2g", 0, 0.5, 0.2515], ["Au", "1a", 0, 0, 0], ["Au", "2g", 0, 0.5, 0.6272], ["In", "1b", 0.5, 0.5, 0], ["Sn", "1c", 0.5, 0.5, 0.5], ["Sn", "1d", 0, 0, 0.5], ["Sn", "2g", 0, 0.5, 0.8614]], "relaxed_in": "r²SCAN", "starting_structure": "a calculated one from the Alexandria database"}, "ground_state": {"method": "r²SCAN", "program": "dft", "energy_above_hull_meV_per_atom": 3, "magnetic_order": "none"}, "notes_on_the_results": {"notes": ["The plasma frequency is 4.49 eV in the ab plane and 2.52 along c, with a root mean square of 3.94. On their own k-mesh, these sums have 0.36 states per eV and atom at the Fermi level.", "The resistivity times λ is 18.2 × 10⁻¹⁶ Ω m² in the ab plane and 49.4 along c, with a harmonic mean of 23.0."]}, "run_times": {"this_property": ["r²SCAN single point with band energies (10 atoms, 192 k-points, bands at 40 k-points): 35 s on 4 vCPUs (AMD EPYC).", "r²SCAN single point with band energies, 8 runs (10 atoms, 192 k-points): from 14 s (bands at 90 k-points) to 66 s (bands at 1,260 k-points) on 16 vCPUs (AMD EPYC), summing to 4.8 min.", "BoltzTraP2, band interpolation and Boltzmann transport, 5 runs (10 atoms, 5 bands): from 4 s (40 irreducible k-points) to 17 s (1,260 irreducible k-points) on 4 vCPUs (AMD EPYC), summing to 39 s.", "Together these used 82 vCPU-minutes."]}}